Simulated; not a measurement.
{"formula": "CuMg30ZnO32", "space_group": "P4/mmm", "property": "magnetic ground state among collinear orders", "method": {"name": "r²SCAN", "program": "dft", "known_error": "On insulators without a U in our tests, it told rightly whether a magnet has a net moment or is an antiferromagnet in 124 of 135, missed measured ordered moments by 0.4 μB on average, and gave an order to 9 of 22 that really have none. Its competing phases and elements may have used any of our builds. Put on one zero, their energies agreed within 0.13 meV per atom in nine of ten, but about one magnetic run in fifty ended in another state."}, "notes": ["The moments are spins alone, and a site's is that within a sphere whose radius is about 0.4 of its atom's shortest bond.", "A label such as O4 counts that element's sites, in the structure's order."], "caution": "Some of these results are doubtful; see the notes after them.", "values": {"magnetic_order": "ferromagnetic", "kind_of_order_is_decided_in_this_method": false, "net_moment_μB_per_formula_unit": 1.0, "magnetisation_T": 0.02, "site_moments_μB": {"Cu": 0.68, "O4": 0.07}}, "structure": {"cell": {"a": 8.393, "c": 8.46}, "sites": [["Cu", "1a", 0, 0, 0], ["Mg", "1b", 0, 0, 0.5], ["Mg", "1d", 0.5, 0.5, 0.5], ["Mg", "2e", 0, 0.5, 0.5], ["Mg", "2f", 0, 0.5, 0], ["Mg", "4j", 0.2495, 0.2495, 0], ["Mg", "4k", 0.25, 0.25, 0.5], ["Mg", "8s", 0.2479, 0, 0.251], ["Mg", "8t", 0.2497, 0.5, 0.25], ["Zn", "1c", 0.5, 0.5, 0], ["O", "2g", 0, 0, 0.2626], ["O", "2h", 0.5, 0.5, 0.2524], ["O", "4i", 0, 0.5, 0.2485], ["O", "4l", 0.2469, 0, 0], ["O", "4m", 0.2523, 0, 0.5], ["O", "4n", 0.2465, 0.5, 0], ["O", "4o", 0.2501, 0.5, 0.5], ["O", "8r", 0.2501, 0.2501, 0.2492]], "relaxed_in": "r²SCAN", "starting_structure": "a calculated one from the Materials Project"}, "ground_state": {"method": "r²SCAN", "program": "dft", "energy_above_hull_meV_per_atom": 12}, "notes_on_the_results": {"notes": ["The magnetic order is undecided, since the lowest states are too close to rank with confidence. One of them has opposed spins and no net moment, and the values are for another. The spins lie 8.4 Å or more apart and hardly couple, so they would be paramagnetic at all but the lowest temperatures.", "This is the lowest state found from seven collinear starts. With the full k-points, and relaxed only where that promised a gain, the best other state, in which the share of Cu–Cu pairs that are opposed is half at 8.39 Å and none at 8.46 Å, lies within 0.1 meV per Cu of it.", "Without a U, the gap in r²SCAN of a compound with moments on an open d shell can be several times too narrow."]}}